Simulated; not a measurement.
{"formula": "LaPaSe4", "space_group": "P4/mmm", "property": "orbital make-up of the electronic states", "method": {"name": "r²SCAN+rVV10, with Löwdin's projections of the states", "program": "our DFT code", "known_error": "In our tests on 61 crystals, our DFT code and VASP agreed within 0.05 eV on a centre and 1 point on a share nine times in ten, but another choice of orbitals often changes a share by 10 to 60% of itself, and typically moves a centre by 0.1 eV, or by 0.3 for an early metal's d and 0.7 for a metal's p."}, "notes": ["Our DFT code projects the states on free atoms' orbitals, made orthogonal by Löwdin's method, and our own script averages over energy, so counts and shares are approximate.", "A shell's centre is the mean energy of the middle 80% of its filled states, over all its element's atoms, and its marks are the means around their 10% and 90% points. Its count includes its share of the bonds, so a formally empty shell has one too.", "In reality the 5f states of Pa are much changed by spin–orbit coupling and by correlation, which are left out, so their figures are only a rough guide.", "The shares of the highest filled and the lowest empty state are means over any states that are degenerate with them. Those within 0.3 eV can differ, since a flatter band nearby can outweigh that state.", "The rest of the states lies in shells that aren't named, such as most elements' outer s, or in no orbital, as between the atoms. Most metals' empty p shells aren't projected on, so their neighbours' counts and shares take in part of that weight.", "The d shells of La and Pa are wide enough to take in part of the neighbours' states, so their weight in the filled states can be too high.", "The f shell of La is empty in the free atom, so its count is mixed in from other states, and its weight in the filled states depends much on the projection.", "These states are calculated without spin–orbit coupling, which would split Se 4p, and could mix or swap the make-up of the band edges.", "The remaining notes are on the crystal's structure and ground state.", "Few compounds of Pa have been made, so a missing competing phase is likelier than usual.", "The ground state's two gaps alone don't show whether spin–orbit coupling has inverted the bands.", "With spin–orbit coupling a gap in r²SCAN+rVV10 is usually too narrow, unless the bands are inverted, so it needn't be nearer the real one than the gap without."], "caution": "The crystal's structure or ground state is in some doubt; see the notes after the results.", "structure": {"cell": {"a": 4.858, "c": 6.968}, "sites": [["La", "1a", 0, 0, 0], ["Pa", "1d", 0.5, 0.5, 0.5], ["Se", "4i", 0, 0.5, 0.2659]], "relaxed_in": "r²SCAN+rVV10", "starting_structure": "a calculated one from the Alexandria database"}, "values": {"filled_shells": {"La 5d": {"electrons_per_atom": 1.8, "centre_eV": null, "lower_mark_eV": null, "upper_mark_eV": -1.2}, "La 4f": {"electrons_per_atom": 0.2, "centre_eV": -1.7, "lower_mark_eV": -3.5, "upper_mark_eV": -0.6}, "Pa 6d": {"electrons_per_atom": 2.6, "centre_eV": null, "lower_mark_eV": null, "upper_mark_eV": -1.8}, "Pa 5f": {"electrons_per_atom": 1.7, "centre_eV": -1.95, "lower_mark_eV": -3.4, "upper_mark_eV": -1.2}, "Se 4p": {"electrons_per_atom": 4.4, "centre_eV": -2.83, "lower_mark_eV": -4.4, "upper_mark_eV": -1.1}}, "shares_within_0.3_eV_of_the_valence_band_top_percent": {"Se 4p": 82, "La 4f": 13, "La 5d": 3, "Pa 5f": 1, "the rest": 1}, "shares_within_0.3_eV_of_the_conduction_band_bottom_percent": {"Pa 5f": 93, "La 5d": 2, "Se 4p": 2, "Pa 6d": 2, "La 4f": 1, "the rest": 1}, "shares_of_the_highest_filled_state_percent": {"Se 4p": 83, "La 4f": 16, "the rest": 1}, "shares_of_the_lowest_empty_state_percent": {"Pa 5f": 95, "La 5d": 5, "the rest": 1}}, "ground_state": {"method": "r²SCAN+rVV10", "program": "our DFT code", "energy_above_hull_meV_per_atom": 56, "magnetic_order": "none"}, "notes_on_the_results": {"notes": ["Part of La 5d lies far down, among the s bands, which pull its lower mark down to −12.1 eV, and can pull its centre too, which comes out at −3.94 eV, so neither is given as a value.", "Part of Pa 6d lies far down, among the s bands, which pull its lower mark down to −12.8 eV, and can pull its centre too, which comes out at −4.92 eV, so neither is given as a value.", "Energies are from the valence-band top, and states are counted down to −12 eV, or −17 for La 5d, Pa 6d and Se 4p. A shell may have gaps between its marks, so its centre is a mean and needn't be a level. Weight in a distant band can pull a mark far out, and the centre too.", "The remaining notes are on the crystal's structure and ground state.", "In r²SCAN+rVV10, a gap as narrow as this crystal's is often half the real one, or less."]}, "run_times": {"this_property": ["Our DFT code, r²SCAN+rVV10 single point with density of states (6 atoms, 180 k-points, 1,152-point k-mesh for the density of states): 15 s on 16 vCPUs (Intel Xeon)."]}}